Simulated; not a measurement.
{"formula": "Zn2SnO4", "space_group": "Imma", "property": "point defect", "of": {"defect": "Sb on Sn's site"}, "method": {"name": "DD-RSH-CAM supercell at one k-point, with the atoms held where r²SCAN left them after a search in PBEsol, and corrected for its size", "program": "VASP 6.6.1, with our DFT code for the band gap and the permittivities, and pydefect 0.10.1 for the correction", "known_error": "Seventeen donors' levels were 0.19 eV from measured ones on average, but the six deeper than 0.1 eV were 0.4 off and the worst 1.7."}, "notes": ["Charges from +1 to −1 were calculated, in a supercell of 84 atoms whose images lie 10.5 Å apart. There, at one mean-value k-point, away from Γ, VASP relaxed nine defect structures with PBEsol, and then, with r²SCAN, the best at each charge that the defect held. A relaxation stops, often at its first step in the second functional, once it is predicted to gain under 4 meV more in the first or 8 meV in the second, and that gain is counted. One that runs out of steps may have up to 50 meV left. The size correction (after Kumagai and Oba) uses a static permittivity of 10.7 to 11.2 by axis.", "VASP then ran DD-RSH-CAM on three of the defect's structures and on the perfect cell, with the atoms held. Those are the states that were stable in r²SCAN or might become so, and the hybrid hasn't tested any other charge. The valence-band top is the perfect cell's highest level, moved by r²SCAN's step from its k-point to the true top, and the gap of 4.3 eV is DD-RSH-CAM's by our DFT code. These values leave out spin–orbit coupling, which hardly changes the ground state's gap. DD-RSH-CAM's share of exact exchange falls from 100% at short range to 24% at long range, which is the inverse of the crystal's electronic permittivity, and is half way between at 0.3 Å.", "Only the nearest neighbours are listed, so longer bonds may be left out.", "The remaining notes are on the crystal's structure and ground state.", "The gap of an oxide of Zn, Cd, In or tetravalent Sn in r²SCAN is often half the real one."], "caution": "Some of these results are doubtful; see the notes after them.", "structure": {"cell": {"a": 5.996, "b": 6.236, "c": 8.672}, "sites": [["Zn", "4c", 0.25, 0.25, 0.25], ["Zn", "4e", 0, 0.25, 0.641], ["Sn", "4a", 0, 0, 0], ["O", "8h", 0, 0.0168, 0.2348], ["O", "8i", 0.2332, 0.25, 0.0008]], "relaxed_in": "r²SCAN", "starting_structure": "a calculated one from the Materials Project"}, "values": {"host_band_gap_eV": 4.31, "stable_charges": [1, 0], "transition_levels": [{"charges": "+1/0", "above_valence_band_eV": 4.28, "below_conduction_band_eV": 0.03, "kind": "shallow donor"}]}, "ground_state": {"method": "r²SCAN", "program": "our DFT code", "energy_above_hull_meV_per_atom": 19, "magnetic_order": "none"}, "notes_on_the_results": {"notes": ["As the Fermi level rises through the gap, the defect's charge goes from +1 to 0. (+1/0) is shallow: no deeper state of its electron was found, and a hydrogen-like model with a calculated band mass of 0.25 free-electron masses binds it by roughly 0.029 eV. No negative state was found to be stable in the gap.", "Counting from the valence-band top, the study from r²SCAN's energies, in HSE06's gap of 2.8 eV, has (+1/0) shallow, about 0.029 eV from the conduction-band bottom by a hydrogen-like model.", "At a charge of +1, it has 6 O at 1.97 to 2.02 Å, where Sn had 6 O at 2.04 to 2.09 Å.", "At a charge of −1 the extra electrons spread widely from each of the search's usual starting structures that settled in PBEsol, whose conduction band lies too low. So four distorted starting structures were relaxed again at a k-point where that band lies 0.92 eV higher. The lowest structure that kept those electrons localised was relaxed in r²SCAN at the usual k-point, and kept them there too.", "A shallow level's depth isn't the hybrid's own, since the model takes its mass and permittivity from the study in r²SCAN. In our tests on nine oxides of Zn, Cd or main-group metals, DD-RSH-CAM's gap was always wider than the measured one, by 0.7 eV on average. So this gap may be too wide, and levels may lie nearer one edge or both than is given.", "The remaining notes are on the crystal's structure and ground state.", "Learned potentials relaxed some other structures of this formula and put them higher, and DFT didn't calculate them, so one may still be lower."]}, "run_times": {"this_property": ["Our DFT code, r²SCAN DFPT permittivity and Born charges with their ground state (14 atoms, 5×5×5 k-mesh, further k-points of its own for the field's response): 3.1 min on 4 vCPUs (Intel Xeon 6975P-C).", "Our DFT code, RPA@r²SCAN dielectric matrix at one q-point with its ground state (14 atoms, 4 k-points, 676 empty bands, 150 eV screening cutoff): 7 s on 16 vCPUs (AMD EPYC).", "Our DFT code, DD-RSH-CAM single point (14 atoms, 4×4×4 k-mesh): 23 s on 16 vCPUs (AMD EPYC).", "Our DFT code, r²SCAN single point (14 atoms, 4×4×4 k-mesh): 7 s on 4 vCPUs (AMD EPYC).", "Our DFT code, HSE06 single point (14 atoms, 4×4×4 k-mesh): 36 s on 16 vCPUs (AMD EPYC).", "Our DFT code, r²SCAN single point with band energies (14 atoms, 5×5×5 k-mesh, bands at 4 k-points): 9 s on 4 vCPUs (AMD EPYC).", "Our DFT code, r²SCAN DFPT Γ-point phonons, permittivity and Born charges with their ground state (14 atoms, 5×5×5 k-mesh, further k-points of its own for the field's response): 59 s on 16 vCPUs (AMD EPYC).", "pydefect, finite-size charge corrections, 15 runs: 2 to 3 s each on 4 vCPUs (AMD EPYC), summing to 38 s.", "Its runs, timed or not, include those on the perfect crystal, and the semilocal search for the defect's structures."]}}